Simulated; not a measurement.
{"property": "hyperfine couplings of a paramagnetic defect, as ESR and ENDOR would see them", "host": "polar orthorhombic HfO₂", "formula": "HfO2", "defect": "Al on a site of Hf next to Ti on a site of Hf", "symbol": "Al_Hf–Ti_Hf", "charge": 0, "spin_S": "1/2", "method": "Every coupling is calculated by DFT, and not measured, in the plane-wave PAW program VASP 6.6.1 (a patched build), with the tensors as in Szász, Hornos, Marsman and Gali (Phys. Rev. B 88, 075202). Each is under its method's name: the screened hybrid HSE06; DD-PBE0, an unscreened hybrid with a share of 1/ε∞ = 0.212 of exact exchange (with ε∞ from r²SCAN in our DFT code); the meta-GGA r²SCAN; or the GGA PBEsol. With less exact exchange a trapped carrier tends to spread further. The cell has 144 sites, on r²SCAN's lattice from our DFT code, with the Γ point alone, a cutoff of 400 eV and the PAW files Al_GW, Hf_sv, O and Ti_sv. The starting structure and the spin came from an earlier search over sites, shapes and spins, in r²SCAN and HSE06 in our DFT code. HSE06 relaxed it at that spin, aiming at forces under 0.05 eV/Å. Each method was then made self-consistent at that one structure and spin, from HSE06's orbitals. The contact term includes VASP's perturbative term for the core's polarisation at O and Ti, which VASP finds with a GGA's potential in every method. It leaves out the frozen core's polarisation at Al and Hf. No quadrupole coupling is given for Hf, as the field gradient there depends too much on the PAW file or on spin–orbit coupling. The calculation is scalar-relativistic, with no spin–orbit coupling, and so has no g shift and no orbital term. It has no vibrations either. Nuclear spins, moments and abundances are from EasySpin's table, after Stone (IAEA INDC(NDS)-0658 and 0650).", "lab_check": "For nuclei other than transition-metal guests' own, the method passed its check against 73 measured couplings of 45 centres: HSE06's median error in a coupling's size was 7%, with 65 within 30%. DD-PBE0's was 7%, r²SCAN's 10% and PBEsol's 19%. HSE06's median error in 16 measured quadrupole couplings' sizes was 8%, and 58 of 71 centres had the point group of their source's model. Signs weren't checked, and many of the measured values were read from abstracts or from others' tables. Another 8 measured centres have no finished calculation.", "known_error": "In tests in HSE06 on a few centres, the largest coupling of the atom with the most spin changed by up to 7% in a cell twice as large (5 centres, in SiC, AlN, Si₃N₄ and HfO₂), by up to 3% with a higher cutoff and finer grids (9 centres), and by under 1% when relaxed further (10). In the first two of those tests, weaker couplings changed by up to 11% and 6%. All of those were at the Γ point. For five more centres in smaller cells of InGaZnO₄, In₂O₃ and ZnO, three of them at a mean-value point, the higher cutoff and finer grids changed none by over 4%. In narrower gaps the spin reaches further, and the errors are larger: for Se⁺ in Si, in PBEsol, 512 sites on a mesh changed the nearest Si's coupling by about 20%, and a weaker one by over a factor of two. Each PAW file was tested on a few small radicals or free ions, against all-electron X2C in PySCF in the same functional, with the coupling's operator by our own code. Each isotope below has VASP's error in a for the worst test with s-like spin, and for the worst with pure p or d spin, whose a comes from polarisation alone, where there was such a test. Those errors are percentages of the all-electron HSE06 value, and a positive one lies on the side away from zero. With p or d spin, much of r²SCAN's and PBEsol's difference from HSE06 in a is this error in the core's treatment, so b and the atoms' spins compare the functionals more fairly. The field gradients weren't tested in that way. Quadrupole couplings of B, Zn, Ga, Ge and In may be somewhat off. Searching 61 defects again, with three times the random moves, found a lower state at 7 of their 183 stable charges (4%).", "definitions": "Couplings are for H = S·A·I, with the state's whole spin S, and include the sign of the isotope's magnetic moment. The isotropic part a is the contact term. The axial part b is half of the dipolar principal value of largest size, so an axial tensor has a + 2b along its axis and a − b across it. At g = 2, 28.0 MHz splits a line by 1 mT. Vzz is the electric field gradient's principal value of largest size, and η is |Vxx − Vyy|/|Vzz|. In the methods other than HSE06, b and Vzz are from the principal values whose axes lie nearest to HSE06's. An atom's spin is the net spin, in electrons, of all the space that is nearer to it than to any other atom, so a vacancy's is shared among its neighbours. The parts by angular momentum are those within its PAW sphere, which misses much of a diffuse orbital and can take in some of a neighbour's. Places are in Å from the defect's middle. They and the axes are in the Cartesian frame of the primitive cell below. A small v is a vacancy.", "notes": ["The search met a lower state, at this charge or another, in which the host had rearranged further or another defect had formed. That state wasn't taken as a start.", "The quadrupole coupling of Al may be somewhat too small, through its PAW file.", "In the search for starts this host's cell held electrons even around isovalent Zr, so a weakly held electron may be partly the host's own."], "structure_in_HSE06": {"in_words": "One Al lies 0.34 Å from a 7-fold site of Hf, with 6 O at 1.88 to 2.03 Å. One Ti lies on a 7-fold site of Hf, with 7 O at 1.84 to 2.70 Å. Those two atoms are 4.03 Å apart.", "atoms_as_element_x_y_z_spin": ["Al 1.47 -1.38 0.06 -0.01", "Ti -1.47 1.38 -0.06 -0.01", "O -2.09 -0.15 -0.87 0.03", "O 0.67 -0.02 -0.95 0.73", "O -2.74 2.30 1.02 0.00", "O 1.79 -0.35 1.64 0.00", "O 2.52 -2.64 1.09 0.00", "O -0.02 -2.28 0.95 0.00", "O -0.86 0.40 1.53 0.00", "O -0.43 2.45 -1.37 0.00", "O 2.90 -0.30 -0.85 0.23", "O 2.19 -2.62 -1.38 0.00", "O -0.15 2.71 1.08 0.00", "O -3.04 2.39 -1.47 0.00", "O -0.52 -2.50 -1.59 0.01"]}, "spin_on_all_atoms_by_element": {"HSE06": {"Al": -0.01, "Hf": -0.01, "O": 1.03, "Ti": -0.01}, "DD-PBE0": {"Al": -0.01, "Hf": -0.01, "O": 1.02, "Ti": -0.01}, "r²SCAN": {"Al": -0.01, "Hf": -0.01, "O": 1.03, "Ti": -0.01}, "PBEsol": {"Al": -0.01, "Hf": -0.01, "O": 1.02, "Ti": 0.0}}, "isotopes": {"²⁷Al": {"I": "5/2", "γ/2π_MHz/T": 11.103, "Q_barn": 0.1466, "natural_abundance_percent": 100.0, "tests_on_radicals": {"with s-like spin": {"all_electron_a_in_HSE06_MHz": 640, "VASP's_error_percent": {"HSE06": -1, "r²SCAN": -5, "PBEsol": 0}}, "with pure p spin": {"all_electron_a_in_HSE06_MHz": -118, "VASP's_error_percent": {"HSE06": 4, "r²SCAN": 11, "PBEsol": -4}}, "VASP's_error_in_b_in_HSE06_percent": 0}}, "⁴⁷Ti": {"I": "5/2", "γ/2π_MHz/T": -2.404, "Q_barn": 0.302, "natural_abundance_percent": 7.44, "tests_on_radicals": {"with pure d spin": {"all_electron_a_in_HSE06_MHz": 54.8, "VASP's_error_percent": {"HSE06": 21, "r²SCAN": -7}}, "with s-like spin": {"all_electron_a_in_HSE06_MHz": -40.1, "VASP's_error_percent": {"HSE06": -18, "r²SCAN": 28, "PBEsol": -20}}, "VASP's_error_in_b_in_HSE06_percent": 6}}, "¹⁷O": {"I": "5/2", "γ/2π_MHz/T": -5.774, "Q_barn": -0.0256, "natural_abundance_percent": 0.038, "tests_on_radicals": {"with s-like spin": {"all_electron_a_in_HSE06_MHz": -275, "VASP's_error_percent": {"HSE06": 3, "r²SCAN": 15, "PBEsol": 6}}, "with pure p spin": {"all_electron_a_in_HSE06_MHz": -58.8, "VASP's_error_percent": {"HSE06": 5, "r²SCAN": 69, "PBEsol": 19}}, "VASP's_error_in_b_in_HSE06_percent": 2}}, "¹⁷⁷Hf": {"I": "7/2", "γ/2π_MHz/T": 1.728, "Q_barn": 3.37, "natural_abundance_percent": 18.6, "tests_on_radicals": {"with pure d spin": "none", "with s-like spin": {"all_electron_a_in_HSE06_MHz": 511, "VASP's_error_percent": {"HSE06": 10, "r²SCAN": 10, "PBEsol": 12}}, "VASP's_error_in_b_in_HSE06_percent": -7}}}, "about_the_shells": "No symmetry was imposed on the runs. The approximate point group has those of the crystal's operations that keep the nearby atoms within 0.07 Å (0.2 Å in a flexible network, if its bonds match), and the main spins and their couplings within 15%, in HSE06 or on a mesh if one was run. Spins and tensors are averaged over it, since the supercell and its k-point often have less symmetry than the defect. Where they split like nuclei by more than that, the group found is too low. A shell is the nuclei of one element that lie about as far from the defect's middle and whose principal values match within about 5% of the largest, by symmetry or by chance. Its values are their mean, and its place, neighbours and axis are those of one of them. Only the defect's own atoms, those with the most spin and the most strongly coupled are given, and none that lies nearly as close to the defect's image in the next cell. The values are for one frozen structure, whose spin can be gathered on fewer atoms than ESR finds. A real centre that hops or tunnels between like distortions shows their average, and one on another of the host's sites may differ.", "approximate_point_group": "C1", "shells": [{"nucleus": "²⁷Al", "count": 1, "role": "the defect's own", "place_Å": "1.47 -1.38 0.06", "from_the_nearest_atom_with_the_most_spin_Å": 1.88, "neighbours": "6 O at 1.88 to 2.03 Å", "spin_on_each_atom": {"HSE06": -0.01, "DD-PBE0": -0.009, "r²SCAN": -0.009, "PBEsol": -0.007}, "spin_in_its_sphere_in_HSE06": {"s": -0.004, "p": -0.005, "d": -0.001}, "isotropic_a_MHz": {"HSE06": -31.1, "DD-PBE0": -30.3, "r²SCAN": -28.5, "PBEsol": -25.6}, "axial_b_MHz": {"HSE06": 1.19, "DD-PBE0": 1.18, "r²SCAN": 1.01, "PBEsol": 1.04}, "principal_values_in_HSE06_MHz": [-32.4, -32.2, -28.7], "axis_of_b_in_HSE06": "-0.42 0.79 -0.45", "quadrupole_coupling_eQVzz/h_MHz": {"HSE06": -5.46, "DD-PBE0": -5.5, "r²SCAN": -5.41, "PBEsol": -5.81}, "η_in_HSE06": 0.53}, {"nucleus": "⁴⁷Ti", "count": 1, "role": "the defect's own", "place_Å": "-1.47 1.38 -0.06", "from_the_nearest_atom_with_the_most_spin_Å": 2.7, "neighbours": "7 O at 1.84 to 2.70 Å", "spin_on_each_atom": {"HSE06": -0.005, "DD-PBE0": -0.005, "r²SCAN": -0.006, "PBEsol": -0.004}, "spin_in_its_sphere_in_HSE06": {"p": -0.001, "d": -0.006}, "isotropic_a_MHz": {"HSE06": 1.03, "DD-PBE0": 0.99, "r²SCAN": 1.53, "PBEsol": 0.84}, "core's_part_of_a_in_HSE06_MHz": -0.32, "axial_b_MHz": {"HSE06": -0.08, "DD-PBE0": -0.08, "r²SCAN": -0.06, "PBEsol": -0.07}, "principal_values_in_HSE06_MHz": [1.12, 1.11, 0.87], "axis_of_b_in_HSE06": "0.87 -0.36 -0.32", "quadrupole_coupling_eQVzz/h_MHz": {"HSE06": 45.6, "DD-PBE0": 45.5, "r²SCAN": 45.2, "PBEsol": 43.4}, "η_in_HSE06": 0.42}, {"nucleus": "¹⁷O", "count": 1, "role": "the one with the most spin in HSE06", "place_Å": "0.67 -0.02 -0.95", "neighbours": "1 Al at 1.88 Å, 1 Hf at 2.23 Å and 1 Ti at 2.70 Å", "spin_on_each_atom": {"HSE06": 0.733, "DD-PBE0": 0.717, "r²SCAN": 0.684, "PBEsol": 0.601}, "spin_in_its_sphere_in_HSE06": {"s": 0.011, "p": 0.608}, "isotropic_a_MHz": {"HSE06": -49.0, "DD-PBE0": -45.1, "r²SCAN": -89.8, "PBEsol": -28.6}, "core's_part_of_a_in_HSE06_MHz": 97.6, "axial_b_MHz": {"HSE06": -114, "DD-PBE0": -111, "r²SCAN": -107, "PBEsol": -91.5}, "principal_values_in_HSE06_MHz": [-276, 65.0, 64.2], "axis_of_b_in_HSE06": "0.98 0.17 0.03", "quadrupole_coupling_eQVzz/h_MHz": {"HSE06": -12.0, "DD-PBE0": -11.7, "r²SCAN": -10.9, "PBEsol": -9.08}, "η_in_HSE06": 0.47}, {"nucleus": "¹⁷O", "count": 1, "place_Å": "2.90 -0.30 -0.85", "from_the_nearest_atom_with_the_most_spin_Å": 2.26, "neighbours": "1 Al at 2.01 Å, 2 Hf at 2.05 to 2.17 Å and 1 O at 2.26 Å", "spin_on_each_atom": {"HSE06": 0.227, "DD-PBE0": 0.236, "r²SCAN": 0.248, "PBEsol": 0.275}, "spin_in_its_sphere_in_HSE06": {"s": 0.008, "p": 0.198}, "isotropic_a_MHz": {"HSE06": -57.3, "DD-PBE0": -55.1, "r²SCAN": -66.5, "PBEsol": -43.1}, "core's_part_of_a_in_HSE06_MHz": 32.3, "axial_b_MHz": {"HSE06": -38.1, "DD-PBE0": -39.3, "r²SCAN": -41.0, "PBEsol": -43.3}, "principal_values_in_HSE06_MHz": [-134, -19.6, -18.8], "axis_of_b_in_HSE06": "0.95 -0.27 0.13", "quadrupole_coupling_eQVzz/h_MHz": {"HSE06": -2.61, "DD-PBE0": -2.77, "r²SCAN": -2.92, "PBEsol": -3.41}, "η_in_HSE06": 0.47}, {"nucleus": "¹⁷O", "count": 1, "place_Å": "-2.09 -0.15 -0.87", "from_the_nearest_atom_with_the_most_spin_Å": 2.76, "neighbours": "1 Ti at 1.84 Å and 2 Hf at 2.23 to 2.37 Å", "spin_on_each_atom": {"HSE06": 0.033, "DD-PBE0": 0.034, "r²SCAN": 0.04, "PBEsol": 0.048}, "spin_in_its_sphere_in_HSE06": {"s": 0.001, "p": 0.029}, "isotropic_a_MHz": {"HSE06": -7.1, "DD-PBE0": -6.74, "r²SCAN": -9.08, "PBEsol": -4.88}, "core's_part_of_a_in_HSE06_MHz": 4.87, "axial_b_MHz": {"HSE06": -5.82, "DD-PBE0": -5.96, "r²SCAN": -6.81, "PBEsol": -7.57}, "principal_values_in_HSE06_MHz": [-18.7, -1.39, -1.18], "axis_of_b_in_HSE06": "0.98 -0.18 -0.04", "quadrupole_coupling_eQVzz/h_MHz": {"HSE06": 2.06, "DD-PBE0": 2.0, "r²SCAN": 1.85, "PBEsol": 1.69}, "η_in_HSE06": 0.29}, {"nucleus": "¹⁷⁷Hf", "count": 1, "place_Å": "0.92 1.31 -2.72", "from_the_nearest_atom_with_the_most_spin_Å": 2.23, "neighbours": "7 O at 2.02 to 2.26 Å", "spin_on_each_atom": {"HSE06": -0.007, "DD-PBE0": -0.007, "r²SCAN": -0.007, "PBEsol": -0.005}, "spin_in_its_sphere_in_HSE06": {"d": -0.007}, "isotropic_a_MHz": {"HSE06": -10.8, "DD-PBE0": -10.2, "r²SCAN": -10.7, "PBEsol": -8.37}, "axial_b_MHz": {"HSE06": -0.33, "DD-PBE0": -0.31, "r²SCAN": -0.31, "PBEsol": -0.2}, "principal_values_in_HSE06_MHz": [-11.4, -10.6, -10.3], "axis_of_b_in_HSE06": "0.70 0.59 -0.40"}, {"nucleus": "¹⁷⁷Hf", "count": 1, "place_Å": "3.86 1.37 -0.16", "from_the_nearest_atom_with_the_most_spin_Å": 3.57, "neighbours": "7 O at 2.05 to 2.29 Å", "spin_on_each_atom": {"HSE06": 0.0, "DD-PBE0": 0.0, "r²SCAN": 0.0, "PBEsol": 0.001}, "isotropic_a_MHz": {"HSE06": -7.58, "DD-PBE0": -7.67, "r²SCAN": -9.33, "PBEsol": -9.3}, "axial_b_MHz": {"HSE06": 0.35, "DD-PBE0": 0.36, "r²SCAN": 0.34, "PBEsol": 0.37}, "principal_values_in_HSE06_MHz": [-7.98, -7.88, -6.88], "axis_of_b_in_HSE06": "-0.38 0.92 0.09"}, {"nucleus": "¹⁷⁷Hf", "count": 1, "place_Å": "3.46 -1.34 -2.67", "from_the_nearest_atom_with_the_most_spin_Å": 3.54, "neighbours": "7 O at 2.06 to 2.32 Å", "spin_on_each_atom": {"HSE06": -0.001, "DD-PBE0": -0.001, "r²SCAN": -0.001, "PBEsol": 0.0}, "spin_in_its_sphere_in_HSE06": {"d": -0.001}, "isotropic_a_MHz": {"HSE06": -4.43, "DD-PBE0": -4.41, "r²SCAN": -5.21, "PBEsol": -4.9}, "axial_b_MHz": {"HSE06": 0.28, "DD-PBE0": 0.3, "r²SCAN": 0.29, "PBEsol": 0.34}, "principal_values_in_HSE06_MHz": [-4.75, -4.66, -3.86], "axis_of_b_in_HSE06": "0.44 0.33 0.83"}], "agreement_between_methods": {"about": "Each is against HSE06. The overlap is 1 − Σ|s − s′|/Σ(|s| + |s′|) over all atoms, and is 1 where their spins are the same. The counts and the mean are over the shells above that have a principal value of 5 MHz or more in HSE06, and the mean is of the changes' sizes, in the principal value whose axis lies nearest to that of HSE06's largest. DD-PBE0 has nearly HSE06's share of exact exchange in this host, so their agreement is little test.", "DD-PBE0": {"overlap_of_the_atoms'_spins": 0.98, "shells_with_the_same_sign_of_a": "6 of 6", "same_strongest_shell": true, "mean_change_in_the_largest_principal_value_percent": 2}, "r²SCAN": {"overlap_of_the_atoms'_spins": 0.95, "shells_with_the_same_sign_of_a": "6 of 6", "same_strongest_shell": true, "mean_change_in_the_largest_principal_value_percent": 12}, "PBEsol": {"overlap_of_the_atoms'_spins": 0.87, "shells_with_the_same_sign_of_a": "6 of 6", "same_strongest_shell": true, "mean_change_in_the_largest_principal_value_percent": 16}}, "host_crystal": {"space_group": "Pca2_1", "primitive_cell_Å": ["0.0000 5.0301 0.0000", "0.0000 0.0000 5.0588", "5.2461 0.0000 0.0000"], "supercell_matrix": [[-2, 1, -1], [1, -2, -1], [-1, -2, 1]], "nearest_image_Å": 12.4}, "run_times": ["a rough start in PBEsol or PBEsol+U, an HSE06 relaxation, and the couplings in HSE06 and then in the three other methods, in VASP (144 atoms): 6,833 s on 16 vCPUs (AMD EPYC)."]}